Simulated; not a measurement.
{"formula": "NbI2F2", "space_group": "Immm", "property": "relaxed structure and formation energy", "method": {"name": "r²SCAN+rVV10", "program": "dft", "known_error": "On crystals of molecules or chains in our tests, it missed measured formation enthalpies by 0.07 eV per atom and volumes by 3% on average; but in 131 F-rich crystals, r²SCAN+rVV10, mostly without a U, made every volume smaller than the measured one, by 6% on average. Its competing phases and elements may have used any of our builds. Put on one zero, their energies agreed within 0.13 meV per atom in nine of ten, but about one magnetic run in fifty ended in another state."}, "notes": ["The values with spin–orbit coupling rest on a further run, with no atom moved. All the others leave it out.", "The hull is built from a list of measured and predicted phases of these elements, in the same method. Most of those were relaxed by a learned potential and then loosely by DFT, which in a few left the potential's cell as it was.", "In our tests the cohesive energies of 22 transition metals missed by 0.4 eV per atom on average, and a compound carries its elements' errors in proportion.", "A label such as I1 counts that element's sites, in the structure's order.", "The formation energy is relative to bcc Nb, solid I₂ and F₂ molecules.", "Our list of phases has no other structure of this formula, so none was compared.", "The gap of a halide in r²SCAN+rVV10 is typically 25 to 35% too narrow, by our tests."], "structure": {"cell": {"a": 7.484, "b": 8.146, "c": 8.401}, "sites": [["Nb", "4e", 0.2089, 0, 0], ["I", "4i", 0, 0, 0.2703], ["I", "4j", 0.5, 0, 0.226], ["F", "8n", 0.2187, 0.2309, 0]], "relaxed_in": "r²SCAN+rVV10", "before_relaxation": {"source": "a calculated one from the Open Quantum Materials Database", "space_group": "Immm", "cell": {"a": 7.399, "b": 7.849, "c": 8.345}, "sites": [["Nb", "4e", 0.2094, 0, 0], ["I", "4i", 0, 0, 0.2725], ["I", "4j", 0.5, 0, 0.2272], ["F", "8n", 0.219, 0.2451, 0]]}}, "values": {"formation_energy_eV_per_atom": -1.941, "energy_above_hull_meV_per_atom": 0, "cohesive_energy_eV_per_atom": 4.23, "band_gap_eV": 1.94, "gap_is_direct": false, "least_direct_gap_eV": 2.09, "density_g_per_cm3": 4.99, "volume_Å3_per_atom": 25.61, "magnetic_order": "none", "formation_energy_with_spin_orbit_eV_per_atom": -1.933, "band_gap_with_spin_orbit_eV": 1.91, "least_direct_gap_with_spin_orbit_eV": 1.97, "dimensions_of_bonding": 1, "is_polar": false, "nearest_neighbours_Å": {"Nb–F": 1.88, "Nb–I": 2.76}, "neighbours": {"Nb": "2 F at 1.88 Å (176° apart), 4 I (2 at 2.76 and 2 at 2.89 Å) and 1 Nb at 3.13 Å [NbF₂I₄ octahedron, angles 82 to 111°]", "I1": "2 Nb at 2.76 Å (69° apart)", "I2": "2 Nb at 2.89 Å (98° apart)", "F": "1 Nb at 1.88 Å"}, "lowest_mixture_of_other_formulas": [{"formula": "NbF5", "space_group": "C2/m", "share_of_atoms": 0.48, "formation_energy_eV_per_atom": -3.36, "structure_is_from": "the Materials Project"}, {"formula": "NbI4", "space_group": "Cmc2_1", "share_of_atoms": 0.3, "formation_energy_eV_per_atom": -0.575, "structure_is_from": "the Materials Project"}, {"formula": "Nb3I8", "space_group": "R-3m", "share_of_atoms": 0.22, "formation_energy_eV_per_atom": -0.658, "structure_is_from": "the Materials Project"}], "energy_above_that_mixture_meV_per_atom": -10}, "notes_on_the_results": {"notes": ["DFT reaches this structure both by itself and after a learned potential has taken the relaxation's first steps. No distortion of lower symmetry was looked for, except any that an order of spins or orbitals brings, so the crystal may be unstable against one.", "Through its 4 I and 2 F, Nb shares edges with 2 Nb.", "The strongest bonds, judged by their lengths, form chains, and the shortest contact between those is I–F at 3.58 Å.", "No moments survive from a start with parallel spins.", "The band gap is indirect, from the zone-boundary point k = (0, 0.5, 0.5) to Γ. The least direct gap lies at a point near k = (0, 0, 0.11). Here k is in the reciprocal axes of the conventional cell."]}, "run_times": {"relaxation_and_ground_state": ["The learned potential PET-MAD, first guess at the structure, which DFT may not use (10 atoms): 14 s on 4 vCPUs (Intel Xeon).", "r²SCAN+rVV10 single point, 3 runs (10 atoms): from 7 s (3×3×3 k-mesh) to 18 s (32 k-points, spin-polarised) on 4 vCPUs (Intel Xeon), summing to 40 s.", "r²SCAN+rVV10 relaxation, 3 runs (10 atoms): from 20 s (3×3×3 k-mesh, 5 steps) to 37 s (32 k-points, 9 steps) on 4 vCPUs (Intel Xeon), summing to 78 s.", "r²SCAN+rVV10 relaxation (10 atoms, 192 k-points, 2 steps): 7 s on 16 vCPUs (Intel Xeon).", "r²SCAN+rVV10 single point with band energies, 3 runs (10 atoms, 32 k-points): from 10 s (bands at 15 k-points) to 22 s (bands at 52 k-points) on 4 vCPUs (Intel Xeon), summing to 45 s.", "r²SCAN+rVV10+SOC single point with band energies (10 atoms, 3×3×3 k-mesh, bands at 12 k-points): 6 s on 16 vCPUs (Intel Xeon).", "Together these used 15 vCPU-minutes."]}}